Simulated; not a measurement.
{"formula": "Sr2Si5N8", "space_group": "Pmn2_1", "property": "pair of antisites", "of": {"defect": "Si and Sr on each other's sites", "charge": 0}, "method": {"name": "r²SCAN supercell, relaxed in a fixed cell", "program": "dft", "known_error": "It wasn't checked against measurement; in our tests larger cells changed it by up to 0.52 eV, and may change it by more where the two atoms aren't neighbours or leave their sites."}, "notes": ["Only the neutral defect was calculated, though in a crystal with a gap a charged one may cost less.", "An element's sites are numbered in the order in which the structure lists them.", "The remaining notes are on the crystal's structure and ground state.", "The gap in r²SCAN is typically 20 to 30% too narrow, by our tests."], "values": {"energy_to_exchange_two_nearby_atoms_eV": null}, "structure": {"cell": {"a": 5.707, "b": 6.834, "c": 9.331}, "sites": [["Sr", "2a", 0, 0.117, 0], ["Sr", "2a", 0, 0.1285, 0.3682], ["Si", "2a", 0, 0.5801, 0.9071], ["Si", "2a", 0, 0.5982, 0.4663], ["Si", "2a", 0, 0.9453, 0.6907], ["Si", "4b", 0.2482, 0.6672, 0.1854], ["N", "2a", 0, 0.414, 0.5951], ["N", "2a", 0, 0.5746, 0.0965], ["N", "2a", 0, 0.8093, 0.8462], ["N", "2a", 0, 0.8255, 0.5299], ["N", "4b", 0.2473, 0.0872, 0.6964], ["N", "4b", 0.2494, 0.5559, 0.3573]], "relaxed_in": "r²SCAN", "starting_structure": "a calculated one from the Materials Project"}, "ground_state": {"method": "r²SCAN", "program": "dft", "energy_above_hull_meV_per_atom": 0, "magnetic_order": "none"}, "notes_on_the_results": {"notes": ["Its energy isn't settled. Of the 59 atoms over 5.0 Å away, it moves 2 by more than the 0.5 Å that is allowed. The largest such move is N's 0.50 Å, so the supercell may be too small for it, or the crystal unstable. In a supercell of 120 atoms that repeats every 11.6 Å, the calculation gave 4.66 eV for the exchange of Si1–Sr1 (3.77 Å). A lone swap's energy in this crystal may be very different, so nothing here counts as a value. A learned potential (PET-OMat) gave DFT its first guess."]}, "run_times": {"this_property": ["The learned potential PET-OMat, relaxations of a supercell with an antisite pair (120 atoms, 14 defect positions): 4.9 min on 16 vCPUs (AMD EPYC).", "r²SCAN relaxation in a fixed cell, 5 runs (120 atoms, 4 k-points): from 34 s (6 steps) to 51 s (10 steps) on 16 vCPUs (AMD EPYC), summing to 3.4 min.", "r²SCAN single point, 9 runs (120 atoms): from 40 s (4 k-points, spin-polarised) to 62 s (16 k-points) on 16 vCPUs (AMD EPYC), summing to 7.5 min.", "r²SCAN single point, 2 runs (30 atoms): 16 s (16 k-points) and 30 s (64 k-points) on 4 vCPUs (AMD EPYC).", "Together these used 4.3 vCPU-hours.", "Its runs, timed or not, include those on the perfect crystal."]}}